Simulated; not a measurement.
{"material": "amorphous Zr₀.₈Sr₀.₂O₁.₈ on monolayer MoS₂", "family": "amorphous insulators on monolayer channels", "design": {"channel": "MoS2", "host": "Zr", "guest": "Sr", "share": 0.2, "nitrogen": 0}, "what": "one periodic stack of amorphous Zr₀.₈Sr₀.₂O₁.₈ and monolayer MoS₂, with two interfaces", "formula": "Mo12Sr8Zr32H8O76S24", "method": "A stack is periodic, with one perfect trigonal prismatic sheet of 12 formula units between the two faces of a film of the insulator. The film was melted and quenched alone by the learned potential PET-MAD, with every mass set to 25 u, and four hydrogens on each face, which extra anions balance (two H₂O in an oxide). Restraints kept it within 21 Å, the anions apart, and each hydrogen on an anion near its face. That potential, with D3's dispersion, laid the sheet on the film and set the stack's height. Then r²SCAN+rVV10 relaxed its atoms for up to about eight steps at Γ, and r²SCAN at one other k-point lined up the sheet and the film's middle by the potentials at their atoms. The insulator's edges are medians over 6 cells of the glass alone, which PET-MAD quenched and r²SCAN relaxed. They are from PBE0 with 1/ε∞ of exact exchange, in one snapshot of PET-MAD's zero-point and 300 K vibrations. The sheet is cut from the 2H crystal, as r²SCAN+rVV10 relaxes that. Its edges are the free sheet's in HSE06, each moved as spin–orbit coupling moves r²SCAN's. The code is our DFT code, but for the crystal, the spin–orbit shifts and the glass's ε∞, which are VASP's.", "check_against_measurements": {"summary": "This method failed its check, against 20 barriers for holes by photoemission on MoS₂ and WS₂ of one or more layers. A change of insulator was 1.31 eV off (root mean square), where 0.5 was allowed and predicting no change gives 1.28. The values were 1.0 eV off, and the worst, one each of TiO₂ and ZnO, 2.5 eV. Three changes of channel on silica were 0.95 eV off, against 0.57. Six conduction edges by internal photoemission were from 0.4 eV too low to 1.4 eV too high. These figures are from before hydrogen was tethered to the anions in the melt. The channel's gap, which the barrier for electrons subtracts, is unchecked, as are the density, the permittivity and the bonds.", "properties": {}}, "caveats": ["The barriers rest on the dipoles of the film's faces, which the potential and the assumed amount of hydrogen set, and the standard errors leave that out. The potential feels no long-range field, and nothing keeps a film unpolarised. So a stack's barriers are for the film's middle, between faces whose own can differ by 2 eV. An insulator that is grown on a sheet may meet it quite differently, and its screening of the sheet's gap isn't included.", "A stack has a gap if r²SCAN gives it over 0.3 eV at its one k-point. The others are averaged in, and the mean is unsound if they are the majority.", "By our own rule, a cell is partly crystallised if its cations' strongest Bragg peak is over half a perfect crystal's. Glassy ones have 0.15 to 0.4 of it, and some lie between.", "The hybrid's gaps of these glasses can miss those of real films by about 2 eV either way. Silica's is 9.9 eV against a measured 8.9 (Afanas'ev and Stesmans, 2000).", "The quick quench leaves defects in some films, such as molecules of water, or silicon with under four anions."], "against_photoemission": "This very pair wasn't compared. In the check's ZrO₂ on monolayer MoS₂, the barrier for holes is 1.51 eV below one group's measured value. In the check's ZrO₂ on multilayer MoS₂, the barrier for holes is 0.23 eV above one group's measured value. Those two groups' measurements conflict by about 1.7 eV, once the calculated change with thickness is allowed for. This design may miss by another amount.", "this_stack": {"electron_barrier_ev": 2.547, "hole_barrier_ev": 1.191, "r2scan_gap_at_one_k_point_ev": 2.077}, "mean_of_all_stacks": {"electron_barrier_ev": 2.738, "hole_barrier_ev": 1.001, "percent_with_a_gap": 100.0}, "partly_crystallised": false, "strongest_bragg_peak_of_the_cations": 0.263, "closest_pair_across_without_hydrogen": {"atoms": "S–O", "angstrom": 2.94}, "hydrogens_on_no_anion": 0, "oxygens_with_two_or_more_hydrogens": 0, "quench_ps": 14.4, "structure_from_learned_potential": {"lattice_angstrom": [[11.0, 0.0, 0.0], [-5.5, 9.526, 0.0], [0.0, 0.0, 25.881]], "sites_fractional": [["Mo", 0.1773, 0.6873, 0.0634], ["S", 0.8438, 0.3535, 0.0032], ["S", 0.8434, 0.354, 0.1232], ["Mo", 0.3454, 0.0204, 0.0624], ["S", 0.0106, 0.6864, 0.0031], ["S", 0.0097, 0.6874, 0.1232], ["Mo", 0.1769, 0.1883, 0.0624], ["S", 0.8426, 0.8541, 0.0023], ["S", 0.84, 0.8517, 0.1217], ["Mo", 0.3428, 0.5199, 0.0629], ["S", 0.0092, 0.1879, 0.0031], ["S", 0.01, 0.1861, 0.1233], ["Mo", 0.5093, 0.8534, 0.0632], ["S", 0.1756, 0.5202, 0.0034], ["S", 0.1775, 0.521, 0.1234], ["Mo", 0.5094, 0.353, 0.0624], ["S", 0.1773, 0.0208, 0.0025], ["S", 0.1796, 0.0223, 0.1211], ["Mo", 0.6749, 0.6858, 0.0618], ["S", 0.3431, 0.3542, 0.0024], ["S", 0.3434, 0.3539, 0.1226], ["Mo", 0.8423, 0.0204, 0.063], ["S", 0.5081, 0.6864, 0.0026], ["S", 0.5099, 0.6862, 0.1227], ["Mo", 0.6764, 0.1878, 0.0635], ["S", 0.3432, 0.8528, 0.0029], ["S", 0.3434, 0.8542, 0.1232], ["Mo", 0.8427, 0.5197, 0.063], ["S", 0.5112, 0.187, 0.0026], ["S", 0.5093, 0.1876, 0.123], ["Mo", 0.0093, 0.8533, 0.0624], ["S", 0.6767, 0.5193, 0.0023], ["S", 0.675, 0.5209, 0.1222], ["Mo", 0.0099, 0.3538, 0.0636], ["S", 0.6764, 0.0225, 0.004], ["S", 0.676, 0.0203, 0.1235], ["O", 0.5558, 0.0606, 0.4368], ["O", 0.54, 0.0163, 0.8059], ["O", 0.8989, 0.1491, 0.8011], ["Zr", 0.2433, 0.5867, 0.6618], ["Zr", 0.9766, 0.5951, 0.7439], ["Zr", 0.5179, 0.6474, 0.4426], ["Zr", 0.2802, 0.6989, 0.3021], ["O", 0.3173, 0.0102, 0.5737], ["O", 0.3429, 0.5154, 0.6048], ["Zr", 0.8708, 0.0001, 0.7428], ["O", 0.2721, 0.8799, 0.4683], ["O", 0.7046, 0.7423, 0.4003], ["O", 0.0758, 0.4921, 0.7099], ["Zr", 0.6441, 0.3492, 0.2971], ["O", 0.3456, 0.0272, 0.7149], ["Zr", 0.7149, 0.0233, 0.4818], ["O", 0.9579, 0.7176, 0.427], ["O", 0.8215, 0.4539, 0.4323], ["O", 0.2207, 0.8291, 0.265], ["O", 0.2462, 0.4906, 0.3227], ["Sr", 0.9538, 0.6818, 0.2614], ["O", 0.1946, 0.7061, 0.3755], ["Zr", 0.5046, 0.9633, 0.7183], ["Zr", 0.2496, 0.539, 0.54], ["O", 0.8339, 0.2437, 0.4887], ["O", 0.3259, 0.5055, 0.475], ["O", 0.064, 0.2427, 0.2858], ["Zr", 0.3838, 0.893, 0.403], ["O", 0.83, 0.6487, 0.7704], ["O", 0.8403, 0.2473, 0.6134], ["Zr", 0.4064, 0.064, 0.5058], ["O", 0.9003, 0.88, 0.6886], ["O", 0.6715, 0.8637, 0.5987], ["Zr", 0.001, 0.0327, 0.2693], ["O", 0.8663, 0.988, 0.5147], ["O", 0.0763, 0.042, 0.7618], ["Zr", 0.7496, 0.588, 0.4011], ["O", 0.6549, 0.5926, 0.5976], ["O", 0.8012, 0.226, 0.8759], ["Zr", 0.8445, 0.2938, 0.6896], ["Sr", 0.0888, 0.2692, 0.454], ["Zr", 0.5076, 0.8958, 0.5947], ["O", 0.8512, 0.3782, 0.7679], ["O", 0.0018, 0.8955, 0.2173], ["Sr", 0.6256, 0.3958, 0.7552], ["Zr", 0.9261, 0.3688, 0.5536], ["Zr", 0.3855, 0.1347, 0.6423], ["O", 0.4337, 0.9081, 0.3254], ["O", 0.0899, 0.3285, 0.5428], ["O", 0.6285, 0.8977, 0.9002], ["O", 0.2794, 0.1332, 0.4685], ["O", 0.0072, 0.3968, 0.3952], ["Sr", 0.0881, 0.9597, 0.409], ["O", 0.3765, 0.7909, 0.6634], ["Zr", 0.6355, 0.4384, 0.5398], ["Zr", 0.7435, 0.7843, 0.545], ["O", 0.5955, 0.805, 0.4965], ["Zr", 0.2333, 0.6655, 0.8143], ["O", 0.9378, 0.1733, 0.6969], ["O", 0.7642, 0.4489, 0.233], ["O", 0.341, 0.7473, 0.5571], ["O", 0.6367, 0.6197, 0.6952], ["O", 0.9112, 0.8028, 0.5862], ["Zr", 0.0157, 0.3811, 0.3162], ["Zr", 0.757, 0.2557, 0.4053], ["O", 0.1691, 0.4512, 0.8203], ["O", 0.5165, 0.0481, 0.6414], ["O", 0.324, 0.0444, 0.3718], ["O", 0.4286, 0.3094, 0.6924], ["Zr", 0.0386, 0.5892, 0.4292], ["O", 0.8231, 0.48, 0.5566], ["O", 0.6554, 0.9136, 0.7121], ["O", 0.4964, 0.5148, 0.792], ["Sr", 0.6709, 0.8861, 0.3355], ["O", 0.8009, 0.2878, 0.3257], ["O", 0.9482, 0.9217, 0.329], ["Zr", 0.4784, 0.4773, 0.6472], ["Sr", 0.2475, 0.3258, 0.7621], ["O", 0.5253, 0.4714, 0.4129], ["O", 0.7792, 0.5547, 0.3295], ["O", 0.5938, 0.2775, 0.3753], ["Sr", 0.969, 0.0742, 0.6124], ["Zr", 0.132, 0.9328, 0.7157], ["O", 0.5743, 0.0359, 0.5352], ["O", 0.2417, 0.2522, 0.3834], ["O", 0.4814, 0.3196, 0.5941], ["O", 0.4066, 0.7451, 0.767], ["O", 0.3289, 0.785, 0.8739], ["O", 0.6694, 0.6072, 0.4955], ["O", 0.7944, 0.0831, 0.4086], ["O", 0.1028, 0.5362, 0.6011], ["Zr", 0.7152, 0.0335, 0.843], ["Zr", 0.2803, 0.3249, 0.3124], ["Zr", 0.3422, 0.0241, 0.293], ["O", 0.0855, 0.5592, 0.4998], ["Sr", 0.1152, 0.7608, 0.5656], ["Zr", 0.8285, 0.6874, 0.655], ["O", 0.5427, 0.2805, 0.4863], ["O", 0.6593, 0.1732, 0.7191], ["O", 0.0185, 0.5694, 0.8265], ["Zr", 0.4221, 0.2588, 0.4149], ["O", 0.3628, 0.5245, 0.7022], ["O", 0.8129, 0.4911, 0.6844], ["O", 0.5204, 0.1625, 0.2636], ["O", 0.2227, 0.1246, 0.2793], ["O", 0.4781, 0.385, 0.3013], ["O", 0.1623, 0.7734, 0.7646], ["O", 0.0725, 0.5524, 0.2782], ["O", 0.4642, 0.7623, 0.4001], ["O", 0.801, 0.9959, 0.2546], ["O", 0.1774, 0.0572, 0.6515], ["Zr", 0.9516, 0.3559, 0.8274], ["O", 0.4631, 0.7234, 0.2699], ["O", 0.7254, 0.866, 0.7999], ["Zr", 0.5569, 0.6885, 0.7567], ["O", 0.0316, 0.7382, 0.6767], ["H", 0.4656, 0.6488, 0.2515], ["H", 0.0703, 0.9227, 0.1899], ["H", 0.7559, 0.3994, 0.2014], ["H", 0.7553, 0.0094, 0.2253], ["H", 0.8472, 0.6998, 0.8022], ["H", 0.641, 0.825, 0.9151], ["H", 0.412, 0.8068, 0.8937], ["H", 0.4573, 0.9514, 0.8259]]}, "structure_after_r2scan": {"lattice_angstrom": [[11.0, 0.0, 0.0], [-5.5, 9.526, 0.0], [0.0, 0.0, 25.881]], "sites_fractional": [["Mo", 0.1706, 0.709, 0.0575], ["S", 0.8368, 0.3756, 0.9973], ["S", 0.8373, 0.376, 0.1179], ["Mo", 0.3378, 0.0426, 0.0575], ["S", 0.0036, 0.7088, 0.9971], ["S", 0.0035, 0.7084, 0.1176], ["Mo", 0.1702, 0.2093, 0.0574], ["S", 0.837, 0.8758, 0.9968], ["S", 0.8357, 0.8753, 0.1172], ["Mo", 0.3365, 0.5421, 0.0578], ["S", 0.0036, 0.2094, 0.9969], ["S", 0.0031, 0.2083, 0.1179], ["Mo", 0.5036, 0.8759, 0.0577], ["S", 0.1701, 0.5422, 0.9971], ["S", 0.1702, 0.5425, 0.1181], ["Mo", 0.5034, 0.3756, 0.0575], ["S", 0.1705, 0.0424, 0.9971], ["S", 0.1713, 0.0431, 0.1171], ["Mo", 0.6698, 0.7091, 0.057], ["S", 0.3368, 0.3759, 0.9972], ["S", 0.3367, 0.3755, 0.118], ["Mo", 0.8364, 0.0423, 0.0571], ["S", 0.5019, 0.7084, 0.9974], ["S", 0.5039, 0.709, 0.118], ["Mo", 0.6703, 0.2094, 0.058], ["S", 0.3374, 0.876, 0.9973], ["S", 0.3369, 0.8758, 0.1181], ["Mo", 0.8368, 0.5423, 0.0575], ["S", 0.5043, 0.2093, 0.9972], ["S", 0.5034, 0.2094, 0.1182], ["Mo", 0.0031, 0.8754, 0.0574], ["S", 0.6701, 0.5419, 0.997], ["S", 0.67, 0.543, 0.1176], ["Mo", 0.0036, 0.3757, 0.0576], ["S", 0.6696, 0.0438, 0.9977], ["S", 0.6706, 0.0423, 0.1182], ["O", 0.5583, 0.0505, 0.4382], ["O", 0.5464, 0.0138, 0.8084], ["O", 0.9021, 0.1467, 0.8026], ["Zr", 0.2462, 0.5838, 0.664], ["Zr", 0.9804, 0.5917, 0.7468], ["Zr", 0.5182, 0.6415, 0.444], ["Zr", 0.278, 0.6916, 0.3023], ["O", 0.3235, 0.0079, 0.5739], ["O", 0.3437, 0.5099, 0.6071], ["Zr", 0.8757, 0.9974, 0.7442], ["O", 0.2742, 0.875, 0.468], ["O", 0.7065, 0.736, 0.4019], ["O", 0.0785, 0.4886, 0.7121], ["Zr", 0.6481, 0.3344, 0.3023], ["O", 0.3492, 0.0239, 0.7167], ["Zr", 0.7168, 0.0148, 0.4844], ["O", 0.961, 0.712, 0.4276], ["O", 0.828, 0.4495, 0.4356], ["O", 0.2188, 0.8235, 0.2651], ["O", 0.2458, 0.4793, 0.3191], ["Sr", 0.9477, 0.6778, 0.2683], ["O", 0.1966, 0.699, 0.3759], ["Zr", 0.5093, 0.9625, 0.7202], ["Zr", 0.2511, 0.5334, 0.5422], ["O", 0.8357, 0.2364, 0.491], ["O", 0.3272, 0.5015, 0.477], ["O", 0.0524, 0.2238, 0.2892], ["Zr", 0.3864, 0.8883, 0.403], ["O", 0.8324, 0.6441, 0.772], ["O", 0.8422, 0.2439, 0.6156], ["Zr", 0.4102, 0.0603, 0.5054], ["O", 0.9034, 0.8747, 0.6908], ["O", 0.6729, 0.8583, 0.6003], ["Zr", 0.9959, 0.0185, 0.2673], ["O", 0.8689, 0.9807, 0.517], ["O", 0.0812, 0.0405, 0.7629], ["Zr", 0.75, 0.5805, 0.4059], ["O", 0.6569, 0.5876, 0.5986], ["O", 0.808, 0.2211, 0.8792], ["Zr", 0.8486, 0.2919, 0.6917], ["Sr", 0.0897, 0.2596, 0.4573], ["Zr", 0.5094, 0.8914, 0.5967], ["O", 0.8557, 0.3743, 0.7706], ["O", 0.9982, 0.8828, 0.2136], ["Sr", 0.6283, 0.39, 0.757], ["Zr", 0.9284, 0.3647, 0.556], ["Zr", 0.3886, 0.1308, 0.6436], ["O", 0.432, 0.9003, 0.3251], ["O", 0.0918, 0.3223, 0.5457], ["O", 0.6474, 0.8893, 0.9023], ["O", 0.2837, 0.1299, 0.4665], ["O", 0.0111, 0.3907, 0.3974], ["Sr", 0.0884, 0.9535, 0.4081], ["O", 0.3803, 0.7878, 0.6656], ["Zr", 0.6356, 0.4307, 0.5408], ["Zr", 0.7443, 0.7761, 0.5472], ["O", 0.5977, 0.797, 0.4983], ["Zr", 0.2389, 0.663, 0.8163], ["O", 0.9406, 0.1694, 0.6983], ["O", 0.753, 0.4493, 0.2365], ["O", 0.3421, 0.7414, 0.5598], ["O", 0.6395, 0.6152, 0.6964], ["O", 0.9143, 0.7975, 0.5884], ["Zr", 0.0163, 0.3733, 0.3187], ["Zr", 0.7627, 0.2491, 0.4101], ["O", 0.1745, 0.4493, 0.8215], ["O", 0.5208, 0.0458, 0.6428], ["O", 0.324, 0.0374, 0.3705], ["O", 0.4304, 0.3054, 0.6944], ["Zr", 0.0429, 0.5847, 0.4312], ["O", 0.8235, 0.4734, 0.558], ["O", 0.6592, 0.912, 0.7141], ["O", 0.5026, 0.5146, 0.794], ["Sr", 0.6707, 0.8784, 0.3369], ["O", 0.802, 0.2794, 0.3281], ["O", 0.9477, 0.9009, 0.3254], ["Zr", 0.4808, 0.4731, 0.6486], ["Sr", 0.2547, 0.3233, 0.7641], ["O", 0.5238, 0.4651, 0.4156], ["O", 0.7711, 0.5414, 0.3338], ["O", 0.6011, 0.2682, 0.3806], ["Sr", 0.972, 0.0697, 0.6131], ["Zr", 0.136, 0.9286, 0.7176], ["O", 0.5766, 0.0288, 0.5363], ["O", 0.2272, 0.2373, 0.3837], ["O", 0.4824, 0.3158, 0.5959], ["O", 0.4107, 0.7426, 0.7692], ["O", 0.3396, 0.7825, 0.8763], ["O", 0.6743, 0.6009, 0.4962], ["O", 0.7987, 0.0755, 0.4113], ["O", 0.1038, 0.5304, 0.6034], ["Zr", 0.7222, 0.0316, 0.845], ["Zr", 0.2703, 0.3064, 0.3133], ["Zr", 0.344, 0.0192, 0.292], ["O", 0.0876, 0.5534, 0.502], ["Sr", 0.1189, 0.7583, 0.5682], ["Zr", 0.8318, 0.6827, 0.6573], ["O", 0.546, 0.2748, 0.4871], ["O", 0.6614, 0.1735, 0.7207], ["O", 0.0237, 0.5665, 0.8291], ["Zr", 0.4218, 0.254, 0.4114], ["O", 0.3672, 0.523, 0.7043], ["O", 0.8162, 0.4866, 0.6868], ["O", 0.5266, 0.1547, 0.2637], ["O", 0.2174, 0.1135, 0.2752], ["O", 0.4626, 0.338, 0.3178], ["O", 0.1661, 0.7702, 0.7671], ["O", 0.0667, 0.5452, 0.2814], ["O", 0.4647, 0.7552, 0.4003], ["O", 0.7949, 0.9768, 0.2526], ["O", 0.1799, 0.0498, 0.6523], ["Zr", 0.9578, 0.3543, 0.8301], ["O", 0.4635, 0.7174, 0.2708], ["O", 0.7302, 0.8619, 0.8012], ["Zr", 0.5611, 0.686, 0.7574], ["O", 0.0356, 0.7333, 0.6791], ["H", 0.4648, 0.6399, 0.2542], ["H", 0.0831, 0.907, 0.1949], ["H", 0.7391, 0.3993, 0.2045], ["H", 0.7427, 0.9953, 0.2271], ["H", 0.845, 0.6995, 0.8025], ["H", 0.6526, 0.805, 0.898], ["H", 0.424, 0.8003, 0.8944], ["H", 0.4641, 0.9467, 0.828]]}, "definitions": "The barrier for holes is the channel's valence edge less the insulator's, and that for electrons is the insulator's conduction edge less the channel's. By our own rule, the glass's valence edge passes over one filled level for every 20 anions, which in oxides usually puts it 0.2 to 0.7 eV under the highest, and with nitrogen can put it further. Its conduction edge passes over up to as many empty levels that are spread over fewer than ten atoms.", "run_times": ["r²SCAN and HSE06 on the channel in our DFT code, 2 runs (3 to 12 atoms): 8 to 30 s each on 16 vCPUs (AMD EPYC, Intel Xeon).", "melt, quench and vibrations of the glass with PET-MAD, 6 runs (98 atoms): 1,783 to 4,442 s each on 4 vCPUs (AMD EPYC).", "r²SCAN relaxation of the glass in our DFT code, 6 runs (98 atoms): 86 to 854 s each on 16 vCPUs (AMD EPYC).", "levels of the glass in our DFT code, once with HSE06 and twice with dielectric-dependent PBE0, 6 runs (98 atoms): 192 to 297 s each on 16 vCPUs (AMD EPYC, Intel Xeon).", "melt and quench of the film with PET-MAD, 16 runs (124 atoms): 1,060 to 4,736 s each on 4 vCPUs (AMD EPYC, Intel Xeon).", "relaxation of the sheet on the film with PET-MAD and D3, 16 runs (160 atoms): 455 to 1,430 s each on 4 vCPUs (AMD EPYC, Intel Xeon).", "r²SCAN+rVV10 relaxation of the stack in our DFT code, 16 runs (160 atoms): 55 to 274 s each on 16 vCPUs (AMD EPYC, Intel Xeon)."]}